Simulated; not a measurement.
{"formula": "Mn3Cr3O8", "space_group": "C2/m", "property": "magnetic ordering temperature, exchange couplings and magnons", "method": {"name": "r²SCAN linear response, with a classical Monte Carlo", "program": "The DFT code and UppASD 6.0.2"}, "notes": ["These values belong to the calculated collinear order, which may well not be the real one, and another order would have others.", "The spins are turned slightly, with all the electrons free to relax, and the energy is mapped on E = −Σ J e·e over pairs of unit vectors, so a positive J favours parallel spins.", "The response leaves out the U with which the crystal was relaxed.", "The model leaves out anisotropy, which can hold a collinear order against a small gain.", "The Curie–Weiss temperature is much rougher than an ordering temperature, and can have the wrong sign where couplings compete.", "A coupling's neighbours are the number of such pairs that an atom of its first site has, on average.", "An element's sites are numbered as they come in the structure.", "The remaining notes are on the crystal's structure and ground state.", "In our tests on oxides, the gap in r²SCAN with a U missed measured ones by 0.5 eV on average, and was about as often too wide as too narrow.", "r²SCAN+U can choose the wrong magnetic order, or give one to a crystal that really has none.", "With a U, an order of the d orbitals can distort a crystal far more than it really does."], "caution": "Some of these results are doubtful; see the notes after them.", "structure": {"cell": {"a": 10.342, "b": 5.977, "c": 5.905, "beta": 123.6}, "sites": [["Mn", "2a", 0, 0, 0], ["Mn", "4i", 0.3796, 0, 0.1235], ["Cr", "2c", 0, 0, 0.5], ["Cr", "4f", 0.25, 0.25, 0.5], ["O", "4i", 0.2326, 0, 0.7088], ["O", "4i", 0.2538, 0, 0.2843], ["O", "8j", 0.0177, 0.2195, 0.2602]], "relaxed_in": "r²SCAN+U (U = 1.7 eV on Mn and 1 eV on Cr)", "starting_structure": "a calculated one from the Materials Project"}, "values": {"curie_temperature_K": null, "mean_field_temperature_K": null, "curie_weiss_temperature_K": -232, "model_keeps_the_order": false, "magnon_bandwidth_meV": null, "mean_spins_with_what_they_induce_μB": {"Mn1": 3.9, "Mn2": 4.83, "Cr2": 2.87, "Cr1": 2.98}, "chief_couplings": [{"pair": "Mn1–Cr1", "distance_Å": 2.95, "neighbours": 2, "spins": "opposed", "J_meV": -13.0}, {"pair": "Cr2–Cr1", "distance_Å": 2.99, "neighbours": 2, "spins": "opposed", "J_meV": -5.5}, {"pair": "Cr2–Cr2", "distance_Å": 2.99, "neighbours": 2, "spins": "parallel", "J_meV": -4.0}, {"pair": "Mn1–Cr2", "distance_Å": 3.03, "neighbours": 4, "spins": "parallel", "J_meV": 3.3}, {"pair": "Mn1–Mn2", "distance_Å": 3.47, "neighbours": 4, "spins": "opposed", "J_meV": -0.5}, {"pair": "Mn1–Mn2", "distance_Å": 3.57, "neighbours": 2, "spins": "opposed", "J_meV": -14.2}, {"pair": "Mn2–Cr2", "distance_Å": 3.48, "neighbours": 2, "spins": "opposed", "J_meV": -4.9}, {"pair": "Mn2–Cr2", "distance_Å": 3.5, "neighbours": 2, "spins": "opposed", "J_meV": -8.4}, {"pair": "Mn2–Cr1", "distance_Å": 3.52, "neighbours": 2, "spins": "parallel", "J_meV": -5.1}, {"pair": "Mn2–Cr1", "distance_Å": 3.6, "neighbours": 1, "spins": "parallel", "J_meV": -5.9}]}, "ground_state": {"method": "r²SCAN+U", "program": "dft", "energy_above_hull_meV_per_atom": 10, "magnetic_order": "ferrimagnetic"}, "notes_on_the_results": {"notes": ["In this calculation it is an insulator.", "All of one atom's couplings add up to: Mn1 +79.4, Mn2 +15.0, Cr2 +38.4, Cr1 +15.2 meV. In such a sum each counts as positive where it favours this order. The model fades them out between 7 and 14 Å, and each sum is of the faded ones, though the chief couplings are given whole. In the model, parallel spins lie 46 meV per spin above this order, with the structure held.", "Cooled in UppASD, the model ends in a spiral or canted state, 1.6 meV per spin below this order. That gain is 8.8% of the cooled state's energy. In that state the Mn2–Cr2 pairs at 3.50 Å that are opposed in this order have a mean cosine of −0.66, and the Mn2–Cr1 pairs at 3.52 Å that are parallel in this order have a mean cosine of −0.14.", "In a classical Monte Carlo (UppASD) the cooled state orders at 71 K, against 159 K in mean field. Since that state isn't the collinear order that was calculated, neither of its temperatures is given as a value. Couplings from small turns may not hold so far from the calculated order, so they suggest only that turning some spins would lower it. In a ferrimagnet the Curie–Weiss temperature describes only the susceptibility far above the transition, and says little about the transition itself.", "The response is on a k-mesh of 192 points, with a smearing of 0.05 eV.", "With the same couplings, quantum spins that all had one S would have mean-field and Curie–Weiss temperatures (S + 1)/S times as large as these classical ones. But the model's moments differ in size, and if the real spins do too, no such factor holds.", "For Cr, Mn, Fe and Ni, r²SCAN's couplings are usually too strong (judging by Alaei et al., arXiv:2504.15764). Classical spins order too low, which partly hides that in the temperature.", "The remaining notes are on the crystal's structure and ground state.", "The crystal's relaxation began in space group R-3m with 14 atoms in the primitive cell, and didn't keep that symmetry.", "Against the structure on which the magnetic orders were first compared, the lowest one's relaxation strains the crystal by up to 2.2% and shifts atoms by up to 0.12 Å."]}, "run_times": {"this_property": ["r²SCAN single point (14 atoms, 105 k-points, spin-polarised, light settings): 47 s on 4 vCPUs (Intel Xeon).", "r²SCAN single point with exchange couplings (14 atoms, 192 k-points, spin-polarised): 8.6 min on 16 vCPUs (Intel Xeon).", "UppASD, classical Heisenberg Monte Carlo temperature scan with the model's ground state (6 spins and 1,409 couplings per cell, supercells of some thousands of spins): 8.9 min on 2 vCPUs (AMD EPYC).", "Together these used 2.6 vCPU-hours."]}}